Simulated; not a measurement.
{"material": "amorphous SiO₂/largely crystalline HfO₂ with an oxide layer of 50% Nd and 50% Sc", "family": "dipole layers between amorphous silica and largely crystalline hafnia", "design": {"dopant": "Sc", "codopant": "Nd", "share": 50}, "added_cations_1e14_per_cm2": {"Nd": 3.63, "Sc": 3.63}, "method": "Learned potentials made this structure. NEP89 quenched the two films, and PET-MAD relaxed them, and then, with every mass set to 25 u, melted the middle of the stack at 5000 K, held it at 3200 K for 4.5 ps, cooled it to 1400 K in 9 ps and then to 100 K, and relaxed it. r²SCAN in our DFT code at 500 eV (PAW, Γ point, dipole correction) then relaxed it for up to 12 steps, towards 0.12 eV/Å. Atoms tagged 0 stayed where the potentials put them, and those tagged 2 moved as one body. The undoped stacks' and crystalline oxides' values were calculated beforehand in our DFT code, with the same PAW files. A threshold shift is the vacuum step of a blank, which is the same stack with a layer of HfO₂, less this stack's. The learned potential is poor for open 4f shells, so it melted La in place of Nd, and only the DFT relaxation tells the two apart. There Nd is trivalent, with its 4f electrons held in the core, so their levels are left out of the gap.", "check_against_measurements": "This method missed its check: for six elements, differences between mean shifts were 0.32 V off, where 0.25 was allowed and predicting no change gives 0.44. That supports a large change's direction, and not its size. The other quantities are unchecked. No measured shift was compared for Nd. Measured with Sc alone, in other stacks: −0.05 V for a whole film of its oxide, with fixed charge taken out (Adachi et al., ECS Transactions 11(4), 157, 2007).", "limits": "There is no silicon channel, gate metal or fixed charge, and the layer was put at the interface by hand. The potentials have no explicit long-range electrostatics. PET-MAD's energies favour large dipoles more than r²SCAN's do, so it probably exaggerates differences between layers. The slab's free faces can set its gap. The melt's height is fixed by an assumed volume for each oxide, which the added thickness mostly repeats.", "note": "This is one small glass. Its step scatters from glass to glass by 0.6 to 1.2 V, depending on the layer, so only the mean of many is a prediction. A state's shares are as our DFT code divides it among the atoms, and another division would give other shares.", "caution": "Some of these results are doubtful; see the notes after them.", "zero_of_the_shifts": "The blank only adds HfO₂ to HfO₂, which should shift nothing, yet its vacuum step lies 0.26 ± 0.05 V from that of the stack with no layer, for an unknown cause. So the zero of these shifts is unsure by about that much, and those from the blank were mostly more negative than the measured ones.", "threshold_shift_of_all_cells_V": {"mean": -0.433, "standard_error": 0.063, "cells": 128, "mean_from_the_stack_with_no_layer": -0.168}, "r2SCAN": {"vacuum_step_hafnia_less_silica_eV": -1.443, "slab_gap_eV": 4.453, "highest_filled_state_shares": {"O": 0.96, "Si": 0.01, "Hf": 0.03, "Nd": 0.0, "Sc": 0.0}, "lowest_empty_state_shares": {"O": 0.41, "Si": 0.0, "Hf": 0.56, "Nd": 0.01, "Sc": 0.02}, "threshold_shift_V": -0.237, "largest_force_left_eV_per_angstrom": 0.338, "dopants": {"Nd": {"effective_coordination_number": 5.63, "oxygen_bond_angstrom": 2.387, "share_of_its_oxygens_on_Si": 0.36, "share_of_its_oxygens_on_Hf": 0.64}, "Sc": {"effective_coordination_number": 5.19, "oxygen_bond_angstrom": 2.093, "share_of_its_oxygens_on_Si": 0.22, "share_of_its_oxygens_on_Hf": 0.67}}, "Si_O_Si_bridges": 43, "oxygens_on_one_Si": 10, "O_O_bonds": 0}, "structure_from_the_learned_potentials": {"cell_angstrom": [10.5, 10.5, 29.0], "elements": "O O Si O O Si O Si Si O O O Si O O O O O O O O O O Si O O O O O Si Si O Si Si O O O O Si O O O O Si Si O Si Si Si O O Si Si O Si O O O Si O O O Si O Si O O Si O O O Si O O Hf O O O Hf O Hf O O O O O O Hf O O Hf O O O O O Hf O Hf O Hf O Hf O Hf Hf O Hf Hf Hf O Hf O O Hf O O Hf O Hf O Hf O O O O O O O O Hf Hf O Hf O O O O Hf O Hf O O O Nd Nd Sc Sc O O O O O O O Sc O O O Sc O Nd O Nd", "tags": "10111001000001111011110001100110010111100010001010000010110100100001101012122121121112211211112112221122221222212121212211221221111211122221121211111111111111111111", "positions_angstrom": [[5.884, 8.242, 15.688], [4.267, 9.809, 8.706], [10.005, 2.161, 11.9], [1.462, 7.501, 12.282], [0.321, 2.952, 13.124], [1.011, 0.326, 6.658], [6.202, 9.382, 6.785], [8.886, 9.746, 12.686], [4.406, 6.244, 7.127], [1.91, 1.123, 5.557], [3.037, 5.492, 7.518], [6.726, 3.792, 5.097], [10.164, 8.204, 6.546], [1.245, 6.758, 9.832], [7.645, 9.818, 13.717], [9.498, 0.739, 12.44], [9.79, 6.186, 13.404], [7.624, 4.59, 7.516], [0.554, 1.986, 10.694], [4.164, 6.433, 15.079], [2.638, 1.95, 14.12], [9.102, 6.953, 10.198], [8.337, 10.475, 7.776], [10.288, 6.881, 9.087], [7.386, 8.302, 8.824], [1.939, 3.774, 9.269], [6.746, 1.571, 11.183], [5.408, 3.419, 7.379], [9.9, 5.67, 8.081], [2.161, 7.676, 10.834], [4.617, 7.944, 14.661], [10.489, 1.35, 7.364], [3.357, 1.663, 6.084], [2.032, 2.552, 10.328], [8.288, 2.269, 6.444], [2.636, 3.163, 11.716], [2.095, 4.542, 14.041], [5.273, 7.621, 13.208], [7.815, 7.947, 10.338], [9.252, 4.658, 5.594], [2.946, 2.609, 7.365], [0.332, 9.541, 5.932], [2.893, 1.25, 9.895], [2.288, 4.052, 7.693], [7.985, 3.82, 6.125], [8.599, 2.178, 9.08], [7.638, 2.617, 10.361], [4.647, 9.438, 7.164], [2.795, 10.264, 9.239], [0.233, 6.815, 5.911], [1.908, 10.267, 7.883], [6.268, 4.406, 8.369], [8.918, 1.454, 7.682], [4.84, 5.424, 5.761], [2.067, 3.151, 13.235], [10.433, 8.205, 8.16], [3.744, 7.284, 10.983], [6.639, 3.81, 9.817], [7.622, 9.087, 7.439], [8.371, 9.178, 11.253], [4.16, 0.255, 6.311], [5.475, 5.844, 8.336], [0.313, 7.417, 13.427], [4.175, 7.852, 6.917], [10.364, 5.351, 6.549], [8.543, 8.26, 6.386], [1.026, 4.237, 6.692], [5.095, 7.979, 11.629], [6.46, 7.343, 10.98], [4.233, 2.712, 5.167], [10.072, 8.876, 13.374], [5.255, 3.833, 5.783], [2.974, 9.738, 18.123], [6.69, 0.757, 23.842], [7.109, 2.493, 19.791], [6.694, 4.257, 23.852], [1.439, 0.755, 23.843], [8.171, 0.764, 19.936], [2.735, 9.498, 23.474], [0.275, 9.23, 18.195], [6.837, 5.971, 19.702], [9.46, 2.505, 22.083], [8.393, 2.471, 17.955], [0.432, 2.625, 18.361], [5.722, 2.243, 18.272], [9.132, 7.757, 23.895], [6.738, 6.004, 21.89], [4.495, 4.043, 18.177], [5.59, 4.225, 20.076], [6.735, 9.507, 21.885], [1.516, 6.058, 19.807], [0.348, 0.667, 20.078], [2.863, 7.687, 19.843], [8.057, 5.821, 17.981], [6.74, 2.513, 21.889], [0.172, 6.125, 18.301], [2.339, 5.862, 15.68], [1.487, 6.001, 21.89], [2.737, 2.501, 23.476], [6.691, 7.758, 23.844], [7.009, 9.551, 19.723], [8.131, 4.245, 19.949], [7.987, 9.504, 23.469], [4.207, 9.5, 22.083], [0.073, 0.755, 22.369], [7.988, 2.503, 23.473], [0.17, 0.733, 16.497], [7.988, 6.004, 23.476], [2.736, 5.999, 23.478], [0.072, 7.754, 22.37], [3.88, 7.751, 23.901], [4.304, 0.705, 18.79], [3.885, 4.249, 23.902], [5.716, 4.073, 16.539], [5.321, 7.751, 22.373], [0.373, 7.787, 20.316], [4.21, 6.001, 22.09], [9.699, 0.768, 18.312], [1.439, 7.751, 23.846], [0.076, 4.254, 22.373], [2.845, 4.438, 19.581], [1.6, 9.464, 19.786], [9.132, 0.751, 23.894], [9.459, 9.505, 22.077], [5.299, 6.111, 18.196], [3.88, 0.746, 23.896], [1.49, 2.511, 21.889], [2.872, 0.777, 20.18], [0.372, 4.3, 20.262], [3.17, 2.278, 18.138], [4.233, 7.875, 18.428], [5.326, 4.253, 22.377], [2.72, 7.296, 17.138], [1.812, 2.624, 19.808], [6.591, 0.913, 15.519], [4.212, 2.504, 22.089], [1.486, 9.502, 21.887], [9.135, 4.252, 23.896], [5.321, 0.751, 22.371], [3.014, 4.475, 16.871], [9.315, 7.69, 18.068], [1.443, 4.254, 23.851], [8.072, 3.987, 15.153], [9.46, 6.004, 22.087], [1.66, 9.337, 16.073], [5.718, 0.635, 12.935], [9.583, 4.312, 18.513], [9.816, 4.485, 14.377], [5.512, 9.533, 18.306], [3.59, 9.166, 14.736], [2.146, 9.22, 10.296], [0.346, 4.545, 16.031], [8.203, 9.814, 17.869], [8.061, 7.778, 19.655], [5.034, 9.585, 11.583], [7.05, 2.607, 16.373], [8.597, 7.82, 16.228], [8.78, 3.127, 11.46], [1.104, 7.37, 14.866], [7.405, 9.561, 15.851], [5.585, 7.742, 20.204], [6.855, 5.973, 15.912], [5.64, 0.719, 20.305], [1.625, 2.601, 16.239]]}, "structure_after_r2SCAN": {"cell_angstrom": [10.5, 10.5, 29.0], "elements": "O O Si O O Si O Si Si O O O Si O O O O O O O O O O Si O O O O O Si Si O Si Si O O O O Si O O O O Si Si O Si Si Si O O Si Si O Si O O O Si O O O Si O Si O O Si O O O Si O O Hf O O O Hf O Hf O O O O O O Hf O O Hf O O O O O Hf O Hf O Hf O Hf O Hf Hf O Hf Hf Hf O Hf O O Hf O O Hf O Hf O Hf O O O O O O O O Hf Hf O Hf O O O O Hf O Hf O O O Nd Nd Sc Sc O O O O O O O Sc O O O Sc O Nd O Nd", "tags": "10111001000001111011110001100110010111100010001010000010110100100001101012122121121112211211112112221122221222212121212211221221111211122221121211111111111111111111", "positions_angstrom": [[5.404, 8.215, 15.622], [4.267, 9.809, 8.706], [9.993, 2.15, 11.772], [1.358, 7.615, 12.288], [0.331, 2.937, 12.976], [1.011, 0.326, 6.658], [6.202, 9.382, 6.785], [8.659, 9.856, 12.575], [4.406, 6.244, 7.127], [1.91, 1.123, 5.557], [3.037, 5.492, 7.518], [6.726, 3.792, 5.097], [10.164, 8.204, 6.546], [1.237, 6.753, 9.852], [7.401, 10.006, 13.568], [9.414, 0.78, 12.318], [9.657, 6.247, 13.162], [7.624, 4.59, 7.516], [0.544, 1.957, 10.579], [3.682, 6.539, 14.45], [2.641, 1.862, 13.907], [9.11, 6.971, 10.202], [8.337, 10.475, 7.776], [10.288, 6.881, 9.087], [7.386, 8.302, 8.824], [1.908, 3.785, 9.243], [6.697, 1.611, 11.189], [5.408, 3.419, 7.379], [9.9, 5.67, 8.081], [2.135, 7.679, 10.866], [4.385, 7.986, 14.333], [10.489, 1.35, 7.364], [3.357, 1.663, 6.084], [2.025, 2.533, 10.248], [8.288, 2.269, 6.444], [2.644, 3.196, 11.6], [2.075, 4.434, 14.014], [5.462, 7.626, 13.149], [7.782, 7.909, 10.315], [9.252, 4.658, 5.594], [2.946, 2.609, 7.365], [0.332, 9.541, 5.932], [2.912, 1.238, 9.874], [2.288, 4.052, 7.693], [7.985, 3.82, 6.125], [8.599, 2.178, 9.08], [7.606, 2.618, 10.354], [4.647, 9.438, 7.164], [2.799, 10.246, 9.232], [0.233, 6.815, 5.911], [1.908, 10.267, 7.883], [6.268, 4.406, 8.369], [8.918, 1.454, 7.682], [4.84, 5.424, 5.761], [2.064, 3.119, 13.092], [10.433, 8.205, 8.16], [3.696, 7.224, 11.075], [6.633, 3.831, 9.818], [7.622, 9.087, 7.439], [8.216, 9.214, 11.166], [4.16, 0.255, 6.311], [5.475, 5.844, 8.336], [0.081, 7.542, 13.302], [4.175, 7.852, 6.917], [10.364, 5.351, 6.549], [8.543, 8.26, 6.386], [1.026, 4.237, 6.692], [5.127, 7.917, 11.56], [6.448, 7.207, 10.899], [4.233, 2.712, 5.167], [9.833, 8.97, 13.245], [5.255, 3.833, 5.783], [3.084, 9.968, 17.521], [6.786, 0.939, 23.259], [7.219, 2.695, 19.223], [6.79, 4.438, 23.269], [1.535, 0.937, 23.259], [8.269, 0.956, 19.396], [2.831, 9.679, 22.89], [0.327, 9.378, 17.6], [6.944, 6.158, 19.123], [9.557, 2.687, 21.5], [8.383, 2.611, 17.343], [0.429, 2.784, 17.881], [5.747, 2.512, 17.79], [9.228, 7.939, 23.311], [6.835, 6.185, 21.307], [4.47, 4.296, 17.775], [5.689, 4.446, 19.546], [6.831, 9.688, 21.302], [1.612, 6.214, 19.202], [0.438, 0.802, 19.503], [2.964, 7.832, 19.157], [8.091, 5.966, 17.356], [6.836, 2.695, 21.305], [0.252, 6.366, 17.655], [2.027, 6.068, 15.453], [1.583, 6.183, 21.307], [2.833, 2.682, 22.893], [6.787, 7.94, 23.26], [7.109, 9.742, 19.18], [8.22, 4.439, 19.342], [8.083, 9.685, 22.886], [4.303, 9.681, 21.5], [0.169, 0.936, 21.786], [8.084, 2.685, 22.89], [0.314, 0.95, 15.99], [8.084, 6.186, 22.892], [2.832, 6.18, 22.895], [0.168, 7.936, 21.786], [3.977, 7.933, 23.317], [4.377, 0.924, 18.217], [3.981, 4.431, 23.319], [5.442, 4.24, 15.983], [5.418, 7.933, 21.789], [0.503, 7.934, 19.746], [4.306, 6.183, 21.506], [9.775, 0.955, 17.76], [1.535, 7.932, 23.262], [0.172, 4.436, 21.79], [2.97, 4.521, 19.318], [1.685, 9.582, 19.186], [9.228, 0.933, 23.31], [9.555, 9.687, 21.494], [5.362, 6.272, 17.662], [3.976, 0.928, 23.313], [1.586, 2.692, 21.306], [2.97, 0.952, 19.61], [0.432, 4.522, 19.652], [3.216, 2.502, 17.593], [4.375, 8.11, 17.724], [5.422, 4.435, 21.793], [2.765, 7.638, 16.536], [1.872, 2.791, 19.286], [6.155, 1.057, 15.192], [4.308, 2.685, 21.506], [1.582, 9.684, 21.303], [9.231, 4.434, 23.313], [5.417, 0.933, 21.787], [2.715, 4.9, 16.84], [9.306, 7.874, 17.372], [1.539, 4.435, 23.268], [7.826, 4.142, 14.689], [9.556, 6.186, 21.503], [1.73, 9.628, 15.542], [5.397, 0.647, 12.816], [9.655, 4.512, 17.816], [9.602, 4.481, 13.989], [5.689, 9.798, 17.655], [3.588, 9.363, 14.108], [2.159, 9.209, 10.292], [0.054, 4.574, 15.706], [8.28, 10.007, 17.312], [8.178, 7.952, 19.03], [5.044, 9.498, 11.415], [6.814, 2.776, 15.904], [8.2, 7.996, 15.718], [8.781, 3.173, 11.418], [0.722, 7.583, 14.82], [6.989, 9.701, 15.683], [5.7, 7.991, 19.582], [6.698, 6.105, 15.421], [5.725, 0.873, 19.717], [1.645, 2.839, 15.887]]}, "notes_on_the_results": {"known_limit": "Where our DFT code holds a lanthanide's 4f shell in the core, it uses pslibrary's PAW files with an added f projector. That projector was set by agreement with VASP, so a repeat in VASP isn't wholly independent. "}, "run_times": ["melt and quench of 2 cells with the learned potential PET-MAD, 64 runs (164 atoms): 2,202 to 6,378 s each on 4 vCPUs (AMD EPYC, Intel Xeon).", "r²SCAN relaxation in our DFT code, 128 runs (164 atoms): 132 to 704 s each on 16 vCPUs (AMD EPYC, Intel Xeon).", "HSE06 single point in our DFT code, 4 runs (164 atoms): 435 to 778 s each on 16 vCPUs (AMD EPYC)."]}